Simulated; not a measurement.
{"formula": "Rb2K3NaF6", "space_group": "C2/m", "property": "Bader charges", "method": {"name": "r²SCAN, with Bader's analysis of the density", "program": "our DFT code", "known_error": "In our tests on over 100 crystals, our DFT code's and VASP's mean charges of an element differed by 0.01 e in the median, and by about 0.3 e at most, in perchlorates, where our DFT code's match a calculation with all the electrons."}, "notes": ["A Bader charge is not an oxidation state: in a salt it's usually smaller, and in an alloy it also counts how the atoms share the space.", "Our own script averages the atoms' charges, and gives any maximum of the density on a bond between two like atoms of a non-metal or metalloid to those atoms.", "The remaining notes are on the crystal's structure and ground state.", "The gap of a halide in r²SCAN is typically 25 to 35% too narrow, by our tests."], "values": {"mean_charges_e": {"Rb": 0.88, "K": 0.87, "Na": 0.91, "F": -0.88}, "mean_basin_volumes_Å3": {"Rb": 24.9, "K": 19.6, "Na": 9.4, "F": 18.2}}, "structure": {"cell": {"a": 6.572, "b": 11.363, "c": 6.473, "beta": 109.8}, "sites": [["Rb", "4g", 0, 0.1673, 0], ["K", "2c", 0, 0, 0.5], ["K", "4h", 0, 0.3346, 0.5], ["Na", "2b", 0, 0.5, 0], ["F", "4i", 0.2836, 0, 0.2377], ["F", "8j", 0.2372, 0.3474, 0.2516]], "relaxed_in": "r²SCAN", "starting_structure": "a calculated one from the Alexandria database"}, "ground_state": {"method": "r²SCAN", "program": "our DFT code", "energy_above_hull_meV_per_atom": 39, "magnetic_order": "none"}, "run_times": {"this_property": ["Our DFT code, r²SCAN single point with Bader charges (12 atoms, 192 k-points): 14 s on 4 vCPUs (AMD EPYC)."]}}